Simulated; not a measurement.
{"formula": "BaWN3", "space_group": "C2/m", "property": "elastic stiffness", "method": {"name": "r²SCAN, from the stresses under strains of about 1% with the atoms relaxed, at 0 K", "program": "dft", "known_error": "In our tests of r²SCAN on semiconductors and insulators without moments, the bulk modulus was typically 6% from the measured one (167 crystals), and the shear modulus 4%, mostly too high (57)."}, "notes": ["The constants are the independent ones, in Voigt's notation, with x along a and y in the plane of a and b.", "The first three moduli are a polycrystal's, as Hill's means of Reuss's and Voigt's bounds, and they give the sound speeds and the Debye temperature. The hydrostatic bulk modulus is a single crystal's, in the limit of zero pressure. The minimum conductivity is Cahill's estimate of what vibrations alone would carry in the same solid fully disordered, at high temperature, and isn't the crystal's.", "An elastically stable crystal can still have unstable vibrations.", "The values leave out spin–orbit coupling.", "The remaining notes are on the crystal's structure and ground state.", "The gap in r²SCAN is typically 20 to 30% too narrow, by our tests."], "caution": "The crystal's structure or ground state is in some doubt; see the notes after the results.", "values": {"bulk_modulus_GPa": 114, "shear_modulus_GPa": 42.4, "young_modulus_GPa": 113, "poisson_ratio": 0.33, "elastically_stable": true, "elastic_constants_GPa": {"C11": 160, "C12": 94.9, "C13": 73.4, "C22": 187, "C23": 102, "C33": 153, "C44": 62.4, "C55": 43.2, "C66": 40.7, "C15": -12.8, "C25": 2.3, "C35": -1.8, "C46": 15.6}, "density_g_per_cm3": 7.14, "hydrostatic_bulk_modulus_GPa": 112, "bulk_modulus_bounds_GPa": [112, 116], "shear_modulus_bounds_GPa": [40.3, 44.5], "universal_anisotropy_index": 0.56, "bulk_over_shear_modulus": 2.68, "young_moduli_along_x_y_z_GPa": [103, 100, 93.4], "linear_compressibilities_along_x_y_z_per_TPa": [3.83, 1.3, 3.84], "longitudinal_sound_speed_km_per_s": 4.88, "transverse_sound_speed_km_per_s": 2.44, "mean_sound_speed_km_per_s": 2.73, "debye_temperature_K": 317, "minimum_lattice_thermal_conductivity_W_per_m_K": 0.82}, "structure": {"cell": {"a": 13.848, "b": 3.894, "c": 6.499, "beta": 105.52}, "sites": [["Ba", "4i", 0.1025, 0, 0.312], ["W", "4i", 0.3396, 0, 0.1194], ["N", "4i", 0.1903, 0, 0.9794], ["N", "4i", 0.3573, 0, 0.4014], ["N", "4i", 0.4656, 0, 0.0536]], "relaxed_in": "r²SCAN", "starting_structure": "a calculated one from the Materials Project"}, "ground_state": {"method": "r²SCAN", "program": "dft", "energy_above_hull_meV_per_atom": 46, "magnetic_order": "none"}, "notes_on_the_results": {"notes": ["The remaining notes are on the crystal's structure and ground state.", "Another structure of this formula, one from the Materials Project in space group P2_1/c, lies 9 meV per atom below the crystal."]}, "run_times": {"this_property": ["r²SCAN relaxation in a fixed cell for the elastic constants, 9 runs (10 atoms, 135 k-points): from 10 s (4 steps) to 28 s (6 steps) on 16 vCPUs (Intel Xeon), summing to 2.7 min."]}}